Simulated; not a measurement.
{"formula": "SrBi2O4", "space_group": "C2/m", "property": "pair of antisites", "of": {"defect": "Bi and Sr on each other's sites", "charge": 0}, "method": {"name": "r²SCAN+rVV10 supercell, relaxed in a fixed cell", "program": "dft", "known_error": "It wasn't checked against measurement; in seven tests a larger cell changed it by up to 0.34 eV, and may change it by more where the two atoms aren't neighbours or leave their sites."}, "notes": ["Two nearby atoms of unlike elements, from among Bi and Sr, were exchanged in a supercell of 84 atoms that repeats every 12.0 Å, and all atoms were relaxed in the fixed cell.", "Only the neutral defect was calculated, though in a crystal with a gap a charged one may cost less.", "An element's sites are numbered in the order in which the structure lists them.", "The values leave out spin–orbit coupling.", "The remaining notes are on the crystal's structure and ground state.", "Without spin–orbit coupling, a wide gap in r²SCAN+rVV10 of an oxide of Bi is typically within about 10% of the measured edge of absorption.", "With spin–orbit coupling a gap in r²SCAN+rVV10 is usually too narrow, so it needn't be nearer the real one than the gap without."], "structure": {"cell": {"a": 19.22, "b": 4.328, "c": 5.991, "beta": 93.55}, "sites": [["Sr", "4i", 0.2349, 0, 0.2605], ["Bi", "4i", 0.101, 0, 0.812], ["Bi", "4i", 0.4248, 0, 0.7258], ["O", "4i", 0.0914, 0, 0.1713], ["O", "4i", 0.2056, 0, 0.8501], ["O", "4i", 0.3268, 0, 0.5764], ["O", "4i", 0.4057, 0, 0.074]], "relaxed_in": "r²SCAN+rVV10", "starting_structure": "a calculated one from the Materials Project"}, "values": {"energy_to_exchange_two_nearby_atoms_eV": 1.28}, "ground_state": {"method": "r²SCAN+rVV10", "program": "dft", "energy_above_hull_meV_per_atom": 0, "magnetic_order": "none"}, "notes_on_the_results": {"notes": ["The cheapest pair is Bi1–Sr (3.60 Å), whose exchange takes 1.28 eV.", "The mean distance to the atoms that were nearest to each site goes from 2.09 to 2.45 Å with Sr on Bi1's site and from 2.61 to 2.51 Å with Bi on Sr's site. The distances that shorten by 0.4 Å or more, to under 3.6 Å, are 1 Bi–O from 2.49 to 2.08 Å and 2 O–Sr from 3.53 to 2.93 Å.", "The crystal's gap in r²SCAN+rVV10 is 3.07 eV, and the swap leaves no level deep in it, and no free electrons or holes. Its filled levels lie up to about 0.2 eV above the valence band.", "A learned potential (PET-OMat) gave DFT its first guesses, and found no other low minimum by pushing the atoms around this pair, leaving aside any in which it goes back. Also relaxed: Bi1–Sr (3.87 Å), 0.08 eV higher; Bi2–Sr (3.76 Å), 0.12 eV higher."]}, "run_times": {"this_property": ["The learned potential PET-OMat, relaxations of a supercell with an antisite pair (84 atoms, 3 defect positions): 79 s on 16 vCPUs (Intel Xeon).", "r²SCAN+rVV10 relaxation in a fixed cell, 4 runs (84 atoms, 6 k-points): from 5.0 min (8 steps) to 12 min (10 steps) on 16 vCPUs (AMD EPYC), summing to 28 min.", "r²SCAN+rVV10 single point, 10 runs: from 15 s (14 atoms, 96 k-points) to 4.8 min (84 atoms, 6 k-points, spin-polarised) on 16 vCPUs (AMD EPYC), summing to 29 min.", "r²SCAN+rVV10 single point (14 atoms, 36 k-points): 16 s on 4 vCPUs (AMD EPYC).", "Together these used 16 vCPU-hours.", "Its runs, timed or not, include those on the perfect crystal."]}}